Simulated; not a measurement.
{"formula": "AgTeO4", "space_group": "P2/m", "property": "refractive index and optical absorption", "method": {"name": "r²SCAN+rVV10 by independent particles, moved to HSE06's gap, without excitons, local fields, phonons or spin–orbit coupling", "program": "dft", "known_error": "We have no test on magnets, and in our tests on 54 other crystals with direct gaps over 1.2 eV, it missed the refractive index measured below the gap by 3% on average."}, "notes": ["The onsets share the error of HSE06's gap. We have no test on such magnets, and in our tests on 44 magnetic insulators of 3d metals HSE06 missed the measured gap by 0.7 eV on average.", "The remaining notes are on the crystal's structure and ground state.", "A non-collinear magnetic order, of which none was calculated, may be lower.", "Without a U, the gap in r²SCAN+rVV10 of a compound with moments on an open d shell can be several times too narrow.", "r²SCAN+rVV10 can choose the wrong magnetic order, or give one to a crystal that really has none."], "caution": "Some of these results are doubtful; see the notes after them.", "values": {"refractive_index_at_long_wavelengths": 2.38, "electronic_permittivity": 5.74, "refractive_index_at_589_nm": 1.67, "refractive_index_at_589_nm_by_polarisation": {"along b": 1.7, "at 48° from a": 1.24, "at 38° from c": 2.06}, "birefringence_at_long_wavelengths": 0.68, "birefringence_at_589_nm": 0.816, "abbe_number": null, "onset_of_direct_absorption_at_1_per_μm_eV": 1.92, "onset_above_band_gap_eV": 0.04, "onset_of_direct_absorption_at_10_per_μm_eV": 1.92, "direct_absorption_at_589_nm_per_μm": 28, "efficiency_of_an_ideal_solar_cell_0.5_μm_thick_by_direct_absorption_percent": 22.8}, "structure": {"cell": {"a": 5.078, "b": 3.079, "c": 5.085, "beta": 99.51}, "sites": [["Ag", "1a", 0, 0, 0], ["Te", "1h", 0.5, 0.5, 0.5], ["O", "2m", 0.3636, 0, 0.6888], ["O", "2n", 0.1797, 0.5, 0.2487]], "relaxed_in": "r²SCAN+rVV10", "starting_structure": "a guess, made by putting other elements into another crystal's structure, and relaxing or resizing it with learned potentials"}, "ground_state": {"method": "r²SCAN+rVV10", "program": "dft", "energy_above_hull_meV_per_atom": 95, "magnetic_order": "antiferromagnetic"}, "notes_on_the_results": {"notes": ["Every transition is moved up by 1.08 eV, which makes the least direct gap 1.92 eV, as in HSE06. The band gap in HSE06 is 1.88 eV, and without phonons nothing is absorbed between the two.", "The transition across r²SCAN+rVV10's least direct gap is weak: its Kane energy 2|p|²/m is 0.19 eV, as a mean over polarisations. No transition at that point up to 3.0 eV higher has a mean Kane energy of 1 eV. But absorption is strong just above that gap, so the transition across the least direct gap doesn't describe the edge.", "Up to 9 eV, the mean ε₂, smoothed by 0.1 eV, has peaks of 9.2 at 2.0 eV, 4.9 at 4.5 eV and 3.9 at 8.5 eV.", "Light of 589 nm lies above the direct gap, so the index there is the real part of a complex one, which we haven't tested and which can change fast with the wavelength. The mean index doesn't rise from 656 nm to 486, where it is 4.10 and 2.20, so it has no Abbe number.", "The mean indices, the absorption, its onsets and the efficiency are from n and k averaged over the three principal polarisations, whose permittivities are the eigenvalues of the complex tensor. The electronic permittivity is the mean of those eigenvalues in the static limit, and so needn't be the mean index squared. At 589 nm the three polarisations have indices of 1.25, 1.70 and 2.06, and coefficients 4πk/λ of 21, 62 and 0.40 per μm. Where the polarisations differ much, a real film or powder can be far from their mean, depending on its grains' size and orientation. Strong transitions at lower photon energies push at least one polarisation's ε₁ near or below zero there. Local fields and those transitions' lifetimes would move and weaken that resonance, so the values at this wavelength are only rough.", "Sunlight (AM1.5G) offers 17.3 mA/cm² above the band gap of 1.88 eV, of which a film 500 nm thick on a mirror, with no reflection at its front, absorbs 15.6. With only the radiative loss of a perfect absorber with that gap, a film's efficiency would be 22.8%. That is as uncertain as the absorption near the edge.", "The shift exceeds the gap that it corrects, so the strength of the absorption near the edge is uncertain. Where that absorption is strong, the index is uncertain too, even at long wavelengths. In a magnet one shift for all transitions is crude, and those within an ion's own shell, which colour many such crystals, are missing. If p, d or f levels of Te form a band edge, spin–orbit coupling mixes them, which can brighten a weak or forbidden transition, though not one that parity forbids.", "The remaining notes are on the crystal's structure and ground state.", "The crystal's relaxation began in space group Cmmm with 6 atoms in the primitive cell, and didn't keep that symmetry.", "The crystal lies 95 meV per atom above another structure of this formula, one built by analogy with a form of AgNpO₄, in space group P2_1/c."]}, "run_times": {"this_property": ["HSE06 single point with band energies (12 atoms, 50 k-points, bands at 9 k-points, spin-polarised): 43 s on 16 vCPUs (Intel Xeon).", "r²SCAN+rVV10 single point with independent-particle optics (12 atoms, 256 k-points, 64-point k-mesh for the optics, 94 bands, k·p interpolation between the k-points, spin-polarised): 51 s on 16 vCPUs (Intel Xeon).", "r²SCAN+rVV10 single point with independent-particle optics (12 atoms, 256 k-points, 1 k-point for the optics, 16 empty bands, spin-polarised): 11 s on 16 vCPUs (AMD EPYC).", "Together these used 28 vCPU-minutes."]}}